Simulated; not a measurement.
{"formula": "La2Mg3Ag2", "space_group": "C2/m", "property": "orbital make-up of the electronic states", "method": {"name": "r²SCAN, with Löwdin's projections of the states", "program": "our DFT code", "known_error": "In our tests on 61 crystals, our DFT code and VASP agreed within 0.05 eV on a centre and 1 point on a share nine times in ten, but another choice of orbitals often changes a share by 10 to 60% of itself, and typically moves a centre by 0.1 eV, or by 0.3 for an early metal's d and 0.7 for a metal's p."}, "notes": ["Our DFT code projects the states on free atoms' orbitals, made orthogonal by Löwdin's method, and our own script averages over energy, so counts and shares are approximate.", "A shell's centre is the mean energy of the middle 80% of its filled states, over all its element's atoms, and its marks are the means around their 10% and 90% points. Its count includes its share of the bonds, so a formally empty shell has one too.", "Energies are from the Fermi level, and states are counted down to −12 eV, or −17 for La 5d. A shell may have gaps between its marks, so its centre is a mean and needn't be a level. Weight in a distant band can pull a mark far out, and the centre too.", "Densities of states are of both spins, and are converged to about 5%, except beside narrow peaks and in dips. Those at the Fermi level are averaged over about 0.1 eV, so beside a steep edge they take in its tail.", "The rest of the states lies in shells that aren't named, such as most elements' outer s, or in no orbital, as between the atoms. Most metals' empty p shells aren't projected on, so their neighbours' counts and shares take in part of that weight.", "The d shell of La is wide enough to take in part of the neighbours' states, so its weight in the filled states and at the Fermi level can be too high.", "The f shell of La is empty in the free atom, so its count is mixed in from other states, and its weight in the filled states and at the Fermi level depends much on the projection."], "structure": {"cell": {"a": 10.762, "b": 4.437, "c": 7.743, "beta": 94.48}, "sites": [["La", "4i", 0.3708, 0, 0.6592], ["Mg", "2a", 0, 0, 0], ["Mg", "4i", 0.3238, 0, 0.1288], ["Ag", "4i", 0.0821, 0, 0.6551]], "relaxed_in": "r²SCAN", "starting_structure": "a calculated one from the Alexandria database"}, "values": {"filled_shells": {"La 5d": {"electrons_per_atom": 2.6, "centre_eV": -1.54, "lower_mark_eV": -4.7, "upper_mark_eV": -0.2}, "La 4f": {"electrons_per_atom": 0.1, "centre_eV": -1.46, "lower_mark_eV": -5.4, "upper_mark_eV": -0.1}, "Ag 4d": {"electrons_per_atom": 9.8, "centre_eV": -5.41, "lower_mark_eV": -5.8, "upper_mark_eV": -4.9}}, "states_at_the_fermi_level_per_eV_per_atom": 0.74, "mean_states_per_eV_per_atom_in_ranges_from_the_fermi_level": {"−1.5 to 0 eV": 0.56, "−0.3 to 0 eV": 0.6, "0 to 0.3 eV": 0.78, "0 to 1.5 eV": 0.94}, "shares_at_the_fermi_level_percent": {"La 5d": 58, "La 4f": 5, "Ag 4d": 2, "the rest": 36}, "states_at_the_fermi_level_per_eV_per_atom_of_its_element": {"La 5d": 1.5, "La 4f": 0.13, "Ag 4d": 0.046}}, "ground_state": {"method": "r²SCAN", "program": "our DFT code", "energy_above_hull_meV_per_atom": 60, "magnetic_order": "none"}, "notes_on_the_results": {"notes": ["Within 1.5 eV of the Fermi level the density of states, per eV and atom and averaged over about 0.1 eV, is highest (1.38) at the upper end of that range. Within 1.5 eV of the Fermi level it is lowest (0.40) at −1.10 eV.", "The remaining notes are on the crystal's structure and ground state.", "Another structure of this formula, one from Alexandria in space group C2/m too but with its atoms arranged differently, lies 51 meV per atom below the crystal."]}, "run_times": {"this_property": ["Our DFT code, r²SCAN single point with density of states (7 atoms, 405 k-points, 2,304-point k-mesh for the density of states): 28 s on 16 vCPUs (AMD EPYC)."]}}